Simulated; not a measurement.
{"formula": "Y2FePt3Ge4", "space_group": "P-4m2", "property": "orbital make-up of the electronic states", "method": {"name": "r²SCAN, with Löwdin's projections of the states", "program": "our DFT code", "known_error": "In our tests on 61 crystals, our DFT code and VASP agreed within 0.05 eV on a centre and 1 point on a share nine times in ten, but another choice of orbitals often changes a share by 10 to 60% of itself, and typically moves a centre by 0.1 eV, or by 0.3 for an early metal's d and 0.7 for a metal's p."}, "notes": ["Our DFT code projects the states on free atoms' orbitals, made orthogonal by Löwdin's method, and our own script averages over energy, so counts and shares are approximate.", "A shell's centre is the mean energy of the middle 80% of its filled states, over all its element's atoms, and its marks are the means around their 10% and 90% points. Its count includes its share of the bonds, so a formally empty shell has one too.", "Energies are from the Fermi level, and states are counted down to −12 eV, or −17 for Y 4d, Ge 4s and Ge 4p. A shell may have gaps between its marks, so its centre is a mean and needn't be a level. Weight in a distant band can pull a mark far out, and the centre too.", "Densities of states are of both spins, and are converged to about 5%, except beside narrow peaks and in dips. Those at the Fermi level are averaged over about 0.1 eV, so beside a steep edge they take in its tail.", "The rest of the states lies in shells that aren't named, such as most elements' outer s, or in no orbital, as between the atoms. Most metals' empty p shells aren't projected on, so their neighbours' counts and shares take in part of that weight.", "The d shell of Y is wide enough to take in part of the neighbours' states, so its weight in the filled states and at the Fermi level can be too high.", "These states are calculated without spin–orbit coupling, which would split Pt 5d.", "The remaining notes are on the crystal's structure and ground state.", "r²SCAN puts the magnetic metals Cr, Fe and Co too low in energy beside many of their compounds, so one that has been made can seem unstable, most of all where that element is among its competing phases.", "r²SCAN can give a metal moments that are too large, or that the real one lacks, and can choose the wrong order."], "caution": "The crystal's structure or ground state is in some doubt; see the notes after the results.", "values": {"filled_shells": {"Y 4d": {"electrons_per_atom": 2.0, "centre_eV": -2.78, "lower_mark_eV": -8.0, "upper_mark_eV": -0.4}, "Fe 3d": {"electrons_per_atom": 6.7, "centre_eV": -2.81, "lower_mark_eV": -4.7, "upper_mark_eV": -0.6}, "Pt 5d": {"electrons_per_atom": 9.0, "centre_eV": -4.17, "lower_mark_eV": -6.0, "upper_mark_eV": -2.0}, "Ge 4s": {"electrons_per_atom": 1.4, "centre_eV": -9.37, "lower_mark_eV": -11.6, "upper_mark_eV": -3.0}, "Ge 4p": {"electrons_per_atom": 3.0, "centre_eV": -3.95, "lower_mark_eV": -7.1, "upper_mark_eV": -0.8}}, "states_at_the_fermi_level_per_eV_per_atom": 0.44, "mean_states_per_eV_per_atom_in_ranges_from_the_fermi_level": {"−1.5 to 0 eV": 0.54, "−0.3 to 0 eV": 0.45, "0 to 0.3 eV": 0.47, "0 to 1.5 eV": 0.43}, "shares_at_the_fermi_level_percent": {"Fe 3d": 26, "Ge 4p": 24, "Y 4d": 24, "Pt 5d": 15, "Ge 4s": 4, "the rest": 7}, "states_at_the_fermi_level_per_eV_per_atom_of_its_element": {"Y 4d": 0.52, "Fe 3d": 1.14, "Pt 5d": 0.22, "Ge 4s": 0.045, "Ge 4p": 0.27}}, "structure": {"cell": {"a": 4.133, "c": 10.609}, "sites": [["Y", "2g", 0, 0.5, 0.2439], ["Fe", "1a", 0, 0, 0], ["Pt", "1b", 0.5, 0.5, 0], ["Pt", "2g", 0, 0.5, 0.636], ["Ge", "1c", 0.5, 0.5, 0.5], ["Ge", "1d", 0, 0, 0.5], ["Ge", "2g", 0, 0.5, 0.8667]], "relaxed_in": "r²SCAN", "starting_structure": "a calculated one from the Alexandria database"}, "ground_state": {"method": "r²SCAN", "program": "our DFT code", "energy_above_hull_meV_per_atom": 37, "magnetic_order": "antiferromagnetic"}, "notes_on_the_results": {"notes": ["Within 1.5 eV of the Fermi level the density of states, per eV and atom and averaged over about 0.1 eV, is highest (0.62) at −1.15 eV. Within 1.5 eV of the Fermi level it is lowest (0.30) at +1.35 eV.", "The remaining notes are on the crystal's structure and ground state.", "In its magnetic order, a distortion strains the crystal by up to 0.8% and shifts atoms by up to 0.05 Å, which is averaged out in the structure that is given."]}, "run_times": {"this_property": ["Our DFT code, r²SCAN single point with density of states (40 atoms, 100 k-points, 567-point k-mesh for the density of states, spin-polarised): 14 min on 16 vCPUs (AMD EPYC)."]}}